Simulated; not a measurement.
{"formula": "Y3Cu8Zn", "space_group": "R3m", "property": "optical response and colour of a metal", "method": {"name": "r²SCAN", "program": "our DFT code", "known_error": "In our tests on 21 metals, its reflectance near 633 nm missed the measured one by 4 percentage points in the median, but by 19 to 28 in copper, TiN and AuAl₂, and in an earlier test by 38 in VN."}, "notes": ["The spectrum is that of independent particles, without local fields or spin–orbit coupling. The free electrons' damping isn't calculated, but taken as 0.1 eV. The transitions between bands are smeared by 0.1 eV, and their lifetimes, which would smooth peaks and dips, are left out.", "A reflectance is a flat surface's at normal incidence, and the colour is that of its mirror reflection in daylight. They and ε are means over polarisations. The film is free-standing and has that mean ε, and the sunlight is AM1.5G. The sphere is far smaller than the wavelength, and a value for a range is a mean over photon energy.", "r²SCAN puts the filled d bands of Cu too high, so any transitions from them begin too low, in a true metal by some tenths of an eV.", "The lowest plasmon is taken as the first energy at which ε₁ rises through zero with an ε₂ under 2, or under 5 if that zero is sharp. The strongest peak of energy loss can lie far higher. Over 8 eV ε₁ often grazes zero, so the plasmon can be many eV wide, and another zero could have counted. Its energy hasn't been tested against measurement."], "values": {"unscreened_plasma_energy_of_free_electrons_eV": 3.33, "least_unscreened_plasma_energy_over_polarisations_eV": 3.23, "polarisation_of_plasmon_and_onset": "none, as they are those of the mean ε", "lowest_plasmon_eV": 12.56, "interband_onset_eV": null, "reflectance_percent": {"450 nm": 49, "550 nm": 55, "633 nm": 56, "650 nm": 57}, "permittivity_at_633_nm": {"ε1": -4.5, "ε2": 15}, "interband_ε2": {"0.5 eV": 105, "0.75 eV": 62, "1 eV": 43, "1.25 eV": 31, "1.5 eV": 22, "2 eV": 15, "3 eV": 12, "5 eV": 6.8}, "plasmonic_quality_−ε1/ε2_at_633_nm": 0.29, "colour_CIELAB": {"L*": 79, "a*": -1, "b*": 5, "C*": 5}, "sunlight_absorbed_by_an_opaque_piece_percent": 36, "daylight_through_a_10_nm_film_percent": 29, "width_of_hyperbolic_range_eV": 0.0, "absorption_of_a_small_sphere_in_water_um2_per_um3": {"400 to 700 nm": 20, "700 to 1350 nm": 5.1}, "mean_interband_ε2_from_800_to_2500_nm": 48}, "structure": {"cell": {"a": 5.097, "c": 25.203}, "sites": [["Y", "3a", 0, 0, 0], ["Y", "3a", 0, 0, 0.1276], ["Y", "3a", 0, 0, 0.5171], ["Cu", "3a", 0, 0, 0.3185], ["Cu", "3a", 0, 0, 0.8209], ["Cu", "9b", 0.1673, 0.8327, 0.4014], ["Cu", "9b", 0.1704, 0.8296, 0.9039], ["Zn", "3a", 0, 0, 0.6386]], "relaxed_in": "r²SCAN", "starting_structure": "a calculated one from the Alexandria database"}, "ground_state": {"method": "r²SCAN", "program": "our DFT code", "energy_above_hull_meV_per_atom": 72, "magnetic_order": "none"}, "repeats": [{"of": "a metal's optical spectrum", "report": ["Where the record gives no value, any figure that this repeat has for it isn't a value either.", "Optical spectrum by independent particles, in VASP with r²SCAN, on the structure that r²SCAN relaxed in our DFT code, without local fields or spin–orbit coupling. It takes from our DFT code what the highest bands add to ε₁. The free electrons' damping isn't calculated, but taken as 0.1 eV. VASP smears the transitions by 0.25 eV, against 0.1 in our DFT code, so more of the lowest ones' absorption can show at 0.5 eV.", "The free electrons' plasma energy is 3.07 eV (3.1 across c and 3.0 along c). The mean ε₁ first rises through zero at 0.23 eV, but with an ε₂ of 231 that is too damped to count as a plasmon. The lowest zero that is sharp, or has little loss, is the plasmon at 12.59 eV.", "The transitions between bands give a mean ε₂ of 125 at 0.5 eV, 46 at 1 eV, 16 at 2 eV, 12 at 3 eV and 6.8 at 5 eV. It is already over 1 at 0.3 eV, the lowest energy that is looked at, so no onset is given. A clear window, in which it stays under 1 just above the plasmon, is looked for only where the plasmon lies under 5 eV.", "At 633 nm (1.96 eV) the mean ε is −5.5 + 16i, so that −ε₁/ε₂ is 0.34, and a flat surface reflects 58%, as a mean over polarisations. By axis it reflects 56% across c and 62% along c, a contrast of 7 points by the unrounded values.", "It reflects 51% at 450 nm, 55% at 550 nm and 59% at 650 nm. In daylight that is a lightness L* of 79, with a* = 0 (red is positive and green negative) and b* = 4 (yellow is positive and blue negative), for a chroma of 4.", "An opaque piece absorbs 36% of sunlight (AM1.5G), and a free film 10 nm thick, with its ε averaged over directions, would pass 29% of daylight.", "A sphere of it in water, far smaller than the wavelength, has a cross-section for absorption, in μm² for each μm³, of 19 from 400 to 700 nm and 4.9 from 700 to 1350 nm, as means over photon energy. It has no strong, clear peak between 0.5 and 5 eV, but rises to 74 by 5 eV. The sphere's plasmon needs ε₁ near −3.5 and a small ε₂.", "From 800 to 2500 nm the transitions between bands give a mean ε₂ of 52. Within that range their ε₂ is 125 at 0.5 eV, 69 at 0.75 eV, 46 at 1 eV, 31 at 1.25 eV and 22 at 1.5 eV.", "From 0.3 eV, the lowest energy that is looked at, to 0.39 eV, ε₁ is negative for one polarisation and positive for another. But to count as hyperbolic it has to be larger in size than ε₂ in both, and no such range is 0.05 eV wide. Within that stretch it comes nearest at 0.34 eV, where ε is −11 + 198i across c and 10 + 174i along c.", "These values are from the mean of the spectra on several k-meshes, whose plasma energies are 3.0, 3.1 and 3.1 eV."]}], "notes_on_the_results": {"notes": ["The free electrons' plasma energy is 3.33 eV (3.4 across c and 3.2 along c). With the transitions between bands, the lowest plasmon lies at 12.56 eV, where the mean ε₁ rises through zero and ε₂, with the free electrons' part, is 1.0.", "The mean ε₂ of the transitions between bands is already over 1 at 0.3 eV, the lowest energy that is looked at, so no onset is given. A clear window, in which it stays under 1 just above the plasmon, is looked for only where the plasmon lies under 5 eV.", "At 633 nm, depending on the polarisation, it reflects 53% across c and 62% along c, a contrast of 8 points by the unrounded values.", "The absorption of a small sphere of it in water has no strong, clear peak between 0.5 and 5 eV, but rises to 74 μm² per μm³ by 5 eV. The sphere's plasmon needs ε₁ near −3.5 and a small ε₂.", "From 4.36 eV to 4.46 eV, ε₁ is negative for one polarisation and positive for another. But to count as hyperbolic it has to be larger in size than ε₂ in both, and no such range is 0.05 eV wide. Within that stretch it comes nearest at 4.40 eV, where ε is −2.0 + 7.4i across c and 0.05 + 7.0i along c."]}, "run_times": {"this_property": ["Our DFT code, r²SCAN single point with independent-particle optics (12 atoms, 392 k-points, 174 bands, k·p interpolation between the k-points): 2.2 min on 4 vCPUs (Intel Xeon)."]}}